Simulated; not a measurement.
{"formula": "Ti2Ga", "space_group": "P6_3/mmc", "property": "relaxed structure and ground state", "method": {"name": "BEEF-vdW", "program": "VASP 6.6.1", "in_general": "The crystal is relaxed with density functional theory in VASP, a plane-wave PAW code, using BEEF-vdW, a nonlocal van der Waals functional that was trained on molecules, solids and surfaces, with spin. DFT starts from a learned potential's guess (PET-MAD or PET-OMat) where that lies near the starting structure, and from the starting structure too where the guess goes far. A few collinear magnetic orders are tried wherever a moment survives, and the relaxation keeps the starting symmetry unless such an order lowers it. All this is at 0 K, for perfectly ordered crystals, without zero-point energy, spin–orbit coupling or a Hubbard U. VASP gives the energies, forces and stresses, and our own optimiser moves the atoms and the cell, with the stress corrected for the finite cutoff."}, "values": {"volume_Å3_per_atom": 16.22, "density_g_per_cm3": 5.65, "formation_energy_eV_per_atom": -0.382, "band_gap_eV": 0.0, "magnetic_order": "none"}, "structure": {"cell": {"a": 4.534, "c": 5.467}, "sites": [["Ti", "2a", 0, 0, 0], ["Ti", "2c", "1/3", "2/3", 0.25], ["Ga", "2d", "1/3", "2/3", 0.75]], "relaxed_in": "BEEF-vdW", "starting_structure": "a measured one from the Crystallography Open Database", "before_relaxation": {"space_group": "P6_3/mmc", "cell": {"a": 4.51, "c": 5.5}, "sites": [["Ti", "2a", 0, 0, 0], ["Ti", "2c", "1/3", "2/3", 0.25], ["Ga", "2d", "1/3", "2/3", 0.75]]}}, "measured": ["Measured at an unlisted temperature: a = 4.510 Å and c = 5.500 Å (Poroshkovaya Metallurgiya, page 90, 1983; COD 1522382). The relaxed volume is 0.5% larger."], "notes_on_the_results": {"notes": ["Relaxed Ti₂Ga: space group P6_3/mmc, 6 atoms in the primitive cell, 16.22 Å³ per atom, 5.65 g/cm³", "Neighbours: Ti1 has 8 Ti (2 at 2.73 and 6 at 2.95 Å) and 6 Ga at 2.95 Å. Ti2 has 5 Ga (3 at 2.62 and 2 at 2.73 Å) and 6 Ti at 2.95 Å. Ga has 11 Ti (3 at 2.62, 2 at 2.73 and 6 at 2.95 Å). The shortest Ga–Ga distance is 3.78 Å.", "Formation energy: −0.382 eV per atom, from hcp Ti (space group P6_3/mmc) and α-Ga (space group Cmce).", "Magnetism: no moments. No lower state came from starting with parallel or opposed spins.", "Band gap (BEEF-vdW): none, so it is a metal. The density of states at the Fermi level, averaged over about 0.1 eV, is 1.27 per eV per atom."]}, "run_times": {"this_calculation": ["VASP, BEEF-vdW single point, 10 runs: from 32 s (6 atoms, 288 k-points, light settings) to 4.0 min (12 atoms, 144 k-points, spin-polarised, light settings) on 16 vCPUs, summing to 12 min.", "The learned potential PET-OMat, finite-difference Hessian to precondition DFT's relaxation (6 atoms): 7 s on 4 vCPUs (Intel Xeon).", "VASP, BEEF-vdW relaxation (6 atoms, 294 k-points, 3 steps): 2.4 min on 16 vCPUs (AMD EPYC).", "VASP, BEEF-vdW single point with band energies (6 atoms, 567 k-points, bands at 114 k-points): 2.0 min on 16 vCPUs (AMD EPYC).", "Together these used 4.5 vCPU-hours."]}}